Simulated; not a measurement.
{"series": "Permittivity and gap: rutile TiO₂ with 1 Zn for Ti and 2 M for Ti in 16 formula units, in the lowest arrangement found, stress-free", "what_changes": "M", "about": "These values are gathered from the members' own records, and the series may have further members that aren't given here. A pair of members is compared in the methods that have both. The methods disagree on it if two put it in opposite orders, each by more than any stated margin, and it's otherwise too close to tell if one is within that margin. Signs are counted likewise. A percentage is null where the mean size is within the margin. Agreement between methods doesn't show that they're right.", "quantities": [{"quantity": "1000 over the mean static permittivity"}, {"quantity": "the permittivity between fields of ±1 MV/cm along the most polarisable axis", "methods_and_checks": ["DFT in VASP at 0 K, in small ordered cells, from structures that the learned potential PET-MAD proposed. Each functional has its own relaxations. Of the checks against measurements that bear on such cells, r²SCAN+rVV10 passed none and missed 1, as the members' records say. A doped cell is one arrangement in one shape of cell, either of which can decide the sign of a change."], "agreement": {"margin": 6.7, "all methods": {"on_each_pair's_order": {"agree": 1, "disagree": 0}}}}, {"quantity": "the gap, in eV", "methods_and_checks": ["DFT in VASP at 0 K, in small ordered cells, from structures that the learned potential PET-MAD proposed. Each functional has its own relaxations, but for the hybrids and any G₀W₀, which are on the r²SCAN+rVV10 structures. Of the checks against measurements that bear on such cells, HSE06 passed 1 and missed none, as the members' records say. A doped cell is one arrangement in one shape of cell, either of which can decide the sign of a change."], "agreement": {"margin": 0.02, "all methods": {"on_each_pair's_order": {"agree": 0, "disagree": 1}}}}]}